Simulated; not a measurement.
{"formula": "TlCd2MnBr8", "space_group": "P-1", "property": "relaxed structure and formation energy", "method": {"name": "r²SCAN+U+rVV10 (U = 1.7 eV on Mn)", "program": "our DFT code", "known_error": "On oxides and halides with a U in our tests, it missed measured formation enthalpies by 0.03 eV per atom and volumes by 2% on average. Its competing phases and elements may have used any of our builds. Put on one zero, their energies agreed within 0.13 meV per atom in nine of ten, but about one magnetic run in fifty ended in another state."}, "notes": ["A learned potential took the relaxation's first steps, and DFT finished it. No distortion of lower symmetry was looked for, except any that an order of spins or orbitals brings, so the crystal may be unstable against one.", "The values with spin–orbit coupling rest on a further run, with no atom moved and the spins started along c. All the others leave it out. In our tests on six compounds, our DFT code and VASP differed by 0.01 eV per atom on average in the coupling's effect on the formation energy.", "The hull is built from a list of measured and predicted phases of these elements, in the same method. Most of those were relaxed by a learned potential and then loosely by DFT, which in a few left the potential's cell as it was.", "The energies of the metals with a U, and of O₂, F₂ and Cl₂, each have a shift that is fitted to measured formation enthalpies.", "A label such as Br1 counts that element's sites, in the structure's order.", "Our list of phases has no other structure of this formula, so none was compared.", "In our tests on five chlorides and bromides, the gap in r²SCAN with a U was up to 1.5 eV too narrow.", "r²SCAN+U+rVV10 can choose the wrong magnetic order, or give one to a crystal that really has none."], "caution": "Some of these results are doubtful; see the notes after them.", "values": {"formation_energy_eV_per_atom": -0.898, "energy_above_hull_meV_per_atom": 122, "band_gap_eV": 0.24, "gap_is_direct": false, "least_direct_gap_eV": 0.3, "density_g_per_cm3": 5.07, "volume_Å3_per_atom": 30.69, "magnetic_order": "ferromagnetic", "kind_of_order_is_decided_in_this_method": false, "net_moment_μB_per_formula_unit": 4.0, "formation_energy_with_spin_orbit_eV_per_atom": -0.88, "band_gap_with_spin_orbit_eV": 0.22, "dimensions_of_bonding": 3, "is_polar": false, "nearest_neighbours_Å": {"Mn–Br": 2.51, "Cd–Br": 2.53, "Tl–Br": 3.3}, "neighbours": {"Tl": "6 Br (2 at 3.30, 2 at 3.37 and 2 at 3.41 Å)", "Cd": "4 Br at 2.53 to 2.73 Å [CdBr₄, with angles of 94 to 129°]", "Mn": "6 Br (2 at 2.51, 2 at 2.52 and 2 at 2.73 Å) [MnBr₆ octahedron]", "Br1 and Br3": "1 Mn at 2.52 to 2.73 Å, 1 Cd at 2.64 to 2.73 Å (Mn–Br–Cd 113 to 125°) and 1 Tl at 3.30 to 3.41 Å", "Br2": "1 Mn at 2.51 Å and 1 Cd at 2.63 Å (Mn–Br–Cd 110°)", "Br4": "1 Cd at 2.53 Å and 1 Tl at 3.37 Å (Cd–Br–Tl 117°)"}, "lowest_mixture_of_other_formulas": [{"formula": "CdBr2", "space_group": "P6_3mc", "share_of_atoms": 0.375, "formation_energy_eV_per_atom": -1.048, "structure_is_from": "the Materials Project"}, {"formula": "MnBr2", "space_group": "P-3m1", "share_of_atoms": 0.25, "formation_energy_eV_per_atom": -1.259, "structure_is_from": "the Materials Project"}, {"formula": "TlCdBr3", "space_group": "Pnma", "share_of_atoms": 0.208, "formation_energy_eV_per_atom": -1.033, "structure_is_from": "the Materials Project"}, {"formula": "TlBr3", "space_group": "C2/m", "share_of_atoms": 0.167, "formation_energy_eV_per_atom": -0.577, "structure_is_by_analogy": true}], "energy_above_that_mixture_meV_per_atom": 122}, "structure": {"cell": {"a": 6.575, "b": 6.528, "c": 9.204, "alpha": 80.76, "beta": 86.55, "gamma": 70.78}, "sites": [["Tl", "1a", 0, 0, 0], ["Cd", "2i", 0.3833, 0.3643, 0.2825], ["Mn", "1b", 0, 0, 0.5], ["Br", "2i", 0.1817, 0.7161, 0.712], ["Br", "2i", 0.2389, 0.217, 0.5375], ["Br", "2i", 0.2854, 0.7852, 0.3022], ["Br", "2i", 0.3203, 0.3021, 0.0274]], "relaxed_in": "r²SCAN+U+rVV10 (U = 1.7 eV on Mn)", "before_relaxation": {"source": "a calculated one from the Alexandria database", "space_group": "P-1", "cell": {"a": 6.677, "b": 6.765, "c": 9.609, "alpha": 83.06, "beta": 88.57, "gamma": 70.94}, "sites": [["Tl", "1a", 0, 0, 0], ["Cd", "2i", 0.3597, 0.3724, 0.2797], ["Mn", "1b", 0, 0, 0.5], ["Br", "2i", 0.195, 0.7449, 0.6979], ["Br", "2i", 0.2329, 0.2144, 0.5222], ["Br", "2i", 0.2716, 0.7782, 0.3054], ["Br", "2i", 0.3132, 0.297, 0.0325]]}}, "notes_on_the_results": {"notes": ["Through its 6 Br, Tl shares edges with 2 Mn, and corners with 6 Cd. Through its 4 Br, Cd shares corners with 3 Tl and 3 Mn. Through its 6 Br, Mn shares edges with 2 Tl, and corners with 6 Cd.", "The formation energy is relative to hcp Tl, hcp Cd, Mn's fitted energy and solid Br₂.", "The magnetic order is undecided, since the lowest states are too close to rank with confidence.", "The gap depends on the order: in r²SCAN+U+rVV10 and on the same k-points, another state, with opposed spins and no net moment, has a gap that is 0.09 eV wider.", "Occupations of the d shells' natural orbitals, out of 1 for each spin, with U = 1.7 eV on Mn: Mn, majority 1.00 × 3, 0.99, 0.77 and minority 0.20, 0.14, 0.05, 0.04 × 2.", "The electrons with a U may settle in several states, and this is the lowest that a search found in this cell.", "The band gap is indirect, from a point near k = (0.16, 0.16, 0.46) to a point near k = (0.33, 0.2, −0.1). Both edges of the gap belong to the majority spin. The least direct gap within one spin lies at a point near k = (0.13, 0.33, 0.21). Here k is in the reciprocal axes of the conventional cell.", "Spin–orbit coupling changes the gap by at most a third, and on average narrows the direct gaps by under a third of the least one, so the bands are taken not to be inverted by it."]}, "run_times": {"relaxation_and_ground_state": ["The learned potential PET-OMat, first guess at the structure, which DFT may not use (12 atoms): 8 s on 4 vCPUs (Intel Xeon).", "Our DFT code, r²SCAN+U+rVV10 single point, 14 runs (spin-polarised): from 4 s (12 atoms, 24 k-points) to 29 s (12 atoms, 144 k-points) on 16 vCPUs, summing to 3.3 min.", "Our DFT code, r²SCAN+U+rVV10 single point, 2 runs (12 atoms, 18 k-points, spin-polarised, light settings): 14 to 19 s each on 4 vCPUs (Intel Xeon).", "Our DFT code, r²SCAN+U+rVV10 search for the lowest filling of the orbitals, 2 runs (12 atoms, 8 k-points, spin-polarised, light settings): 33 to 37 s each on 4 vCPUs (Intel Xeon).", "Our DFT code, r²SCAN+U+rVV10 relaxation, 5 runs (spin-polarised): from 9 s (12 atoms, 60 k-points, 2 steps) to 30 s (12 atoms, 120 k-points, 2 steps) on 16 vCPUs, summing to 94 s.", "Our DFT code, r²SCAN+U+rVV10 single point with band energies, 5 runs (12 atoms, spin-polarised): from 14 s (120 k-points, bands at 76 k-points) to 67 s (120 k-points, bands at 15 k-points) on 16 vCPUs, summing to 2.8 min.", "Our DFT code, r²SCAN+U+rVV10+SOC single point with band energies, 2 runs (12 atoms, 40 k-points): 19 s (bands at 20 k-points) and 31 s (with a search for the band edges over many further k-points) on 16 vCPUs.", "Together these used 2.4 vCPU-hours."]}}